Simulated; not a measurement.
{"material": "amorphous Si₆₂B₁₇Y₁₁Al₁₀ oxynitride with 20% N", "nominal_atomic_percent": {"Al": 3.78, "B": 6.43, "N": 12.44, "O": 49.76, "Si": 23.44, "Y": 4.16}, "how_its_cells_were_made": "The learned potential PET-MAD-S 1.6 cooled 6 melts of about 100 atoms (starting temperature 4000 to 4300 K) at 110 to 120 K/ps, with its pressure corrected to DFT's, to 45% of their starting temperature, and then to 300 K in a few ps. VASP, in r²SCAN+rVV10 without spin, then relaxed each glass's atoms and volume at 0 K. Springs kept the hot anions from pairing. So fast a quench leaves more disorder than a real glass has, and the composition may really crystallise or unmix.", "cell": "Number 3 of 6. One cell's values scatter about the glass's.", "atoms_in_the_cell": {"Al": 4, "B": 6, "N": 12, "O": 49, "Si": 23, "Y": 4}, "structure": {"method": "A learned potential's quench, last relaxed in r²SCAN+rVV10 by our DFT code.", "cubic_cell_side_angstrom": 10.697, "positions_angstrom": {"Al": [[0.28, 3.22, 4.32], [3.23, 5.54, 8.29], [6.2, 5.72, 9.53], [7.22, 5.5, 4.71]], "B": [[8.29, 0.58, 8.66], [4.75, 10.69, 1.38], [5.76, 3.23, 5.69], [6.66, 9.75, 5.32], [1.65, 3.39, 6.73], [1.04, 3.97, 0.19]], "N": [[2.33, 3.96, 7.85], [0.16, 3.66, 9.84], [1.79, 3.49, 5.28], [3.5, 0.85, 1.21], [7.18, 1.55, 8.96], [4.17, 8.6, 7.1], [4.49, 2.55, 5.37], [6.54, 3.8, 4.63], [0.65, 2.43, 7.31], [3.28, 10.61, 4.98], [6.73, 9.34, 6.75], [4.51, 5.2, 9.6]], "O": [[8.86, 7.72, 6.82], [4.54, 3.47, 1.03], [7.32, 4.43, 9.07], [6.14, 3.26, 7.01], [0.16, 1.74, 3.27], [3.15, 5.62, 1.42], [9.12, 0.75, 7.55], [2.1, 6.69, 3.57], [6.33, 6.76, 5.98], [8.11, 1.99, 3.18], [10.55, 6.76, 2.02], [8.42, 10.22, 9.44], [9.3, 10.41, 4.0], [1.02, 9.08, 3.24], [9.57, 8.89, 1.1], [0.83, 4.32, 1.48], [4.03, 5.84, 6.75], [4.57, 9.65, 2.22], [6.91, 6.14, 0.4], [1.84, 1.5, 9.58], [6.91, 7.15, 8.53], [5.89, 0.3, 0.67], [8.77, 3.25, 7.54], [8.64, 5.5, 5.64], [2.38, 3.82, 10.52], [10.2, 4.57, 3.61], [9.85, 7.05, 10.11], [5.48, 1.92, 2.81], [6.84, 3.94, 1.97], [6.04, 0.27, 5.0], [5.75, 9.86, 9.17], [1.76, 8.4, 5.65], [0.0, 5.87, 7.17], [4.27, 7.98, 0.31], [4.81, 6.98, 2.67], [4.45, 1.41, 9.54], [9.03, 4.92, 1.18], [4.11, 7.84, 4.83], [2.94, 9.82, 9.83], [9.66, 2.2, 5.29], [1.49, 8.16, 0.44], [10.37, 7.28, 4.71], [4.74, 0.5, 7.17], [7.1, 8.88, 4.41], [2.96, 2.54, 3.12], [2.62, 7.08, 9.05], [7.62, 6.18, 3.09], [6.76, 8.46, 1.52], [3.89, 4.83, 3.89]], "Si": [[7.53, 5.34, 1.66], [7.28, 7.76, 7.03], [10.32, 5.14, 2.13], [2.84, 8.19, 10.18], [3.25, 9.05, 5.65], [5.3, 9.75, 7.6], [4.66, 7.16, 6.2], [3.47, 6.08, 2.93], [3.29, 3.44, 4.52], [1.17, 7.84, 4.24], [10.64, 7.74, 0.67], [4.59, 0.84, 5.57], [9.77, 6.55, 6.08], [5.18, 8.2, 1.67], [7.25, 3.09, 8.16], [9.77, 2.09, 6.96], [3.1, 0.71, 10.14], [1.37, 2.92, 8.84], [3.73, 4.64, 0.25], [9.37, 1.25, 3.87], [5.9, 0.7, 9.76], [4.13, 2.29, 1.99], [6.75, 2.89, 3.19]], "Y": [[8.71, 8.5, 3.14], [7.89, 8.44, 10.34], [9.61, 5.18, 8.92], [1.96, 0.26, 3.14]]}}, "density": {"method": "The volume that VASP's r²SCAN+rVV10 gave after the learned potential's quench.", "known_error": "It was 4% from the measured density (root mean square) in 45 oxide glasses and dense films.", "g_per_cm3": 2.88}, "thermal_conductivity": {"method": "Calculated by the harmonic theory of Allen and Feldman, in r²SCAN+rVV10 without spin, by our plane-wave PAW DFT code. That relaxed the cell's atoms again at its volume, to 0.003 eV/Å, and found its force constants by perturbation theory, at 500 eV and Γ. They were interpolated to 4×4×4 wavevectors, with the long-ranged forces of the Born charges. A mode's diffusivity sums its couplings to the others by the heat flux, and we gave that sum's delta function a Gaussian's standard deviation of 1.6 meV, which is four spacings of the lower half of the modes. The modes have Bose–Einstein statistics, and the structure is frozen at every temperature. Anharmonicity, the long free paths of sound waves, any electrons' heat and a film's interfaces are left out.", "known_error": "It usually reads low, and it failed its check on films. For about 55 bulk oxide glasses at room temperature, it gave a median 0.8 of the measured value, and 0.65 to 1.1 for eight in ten. About a quarter of those were measured as diffusivities, which we multiplied by our own heat capacities. For 19 oxide and nitride films the median was 0.8 too, but that range was 0.5 to 1.6, and it predicted the changes between one laboratory's films no better than assuming none. In–Zn and In–Ga–Zn oxides read 0.45 to 0.75, and no oxide of Hf or Zr could be checked. Other temperatures are nearly unchecked, and the cold values can be much lower still, as Si₃N₄'s was at 100 K.", "at_300_k_w_per_m_k": 0.831, "along_x_y_and_z_at_300_k_w_per_m_k": [0.825, 0.837, 0.83], "by_temperature_w_per_m_k": {"100 K": 0.385, "150 K": 0.553, "200 K": 0.674, "250 K": 0.763, "300 K": 0.831, "400 K": 0.924, "500 K": 0.983, "600 K": 1.02}}, "dielectric_response": {"method": "Perturbation theory in r²SCAN+rVV10 by our DFT code, on a shifted 2×2×2 mesh, with the ions' part from the harmonic modes at Γ. One soft mode can dominate that part in a cell.", "known_error": "These weren't themselves checked against measurements. In 356 oxide cells both constants were a median 2% above those of a method in VASP, whose static constant erred by about 25% against measured oxides. That one was 1.6 to 1.8 times too high for five of nine films with much La or Zr, and only 0.4 to 0.6 of the four highest measured constants, those of Nb₂O₅, SrTa₂O₆, LaLuO₃ and a bismuth borate.", "electronic_dielectric_constant": 2.79, "static_dielectric_constant": 6.4, "mean_born_charges_e": {"Al": 2.76, "B": 2.08, "N": -2.03, "O": -1.8, "Si": 3.24, "Y": 3.62}}, "run_times": ["r²SCAN+rVV10 relaxation, perturbation theory with a field and Allen–Feldman sums in our DFT code (98 atoms): 390 s on 16 vCPUs (AMD EPYC)."]}